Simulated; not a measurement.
{"formula": "Bi", "space_group": "R-3m", "property": "relaxed structure and ground state", "method": {"name": "PBEsol", "program": "dft", "in_general": "The crystal is relaxed with density functional theory in a plane-wave PAW code, using PBEsol, a GGA functional, with spin. DFT starts from a learned potential's guess (PET-MAD or PET-OMat) where that lies near the starting structure, and from the starting structure too where the guess goes far. A few collinear magnetic orders are tried wherever a moment survives, and the relaxation keeps the starting symmetry unless such an order lowers it. All this is at 0 K, for perfectly ordered crystals, without zero-point energy, spin–orbit coupling, a Hubbard U or long-range dispersion forces."}, "structure": {"cell": {"a": 4.525, "c": 11.645}, "sites": [["Bi", "6c", 0, 0, 0.2368]], "relaxed_in": "PBEsol", "starting_structure": "a measured one from the Crystallography Open Database", "before_relaxation": {"space_group": "R-3m", "cell": {"a": 4.546, "c": 11.862}, "sites": [["Bi", "6c", 0, 0, 0.2339]]}}, "values": {"volume_Å3_per_atom": 34.42, "density_g_per_cm3": 10.08, "formation_energy_eV_per_atom": 0.0, "band_gap_eV": 0.0, "magnetic_order": "none"}, "measured": ["Measured at 298 K: a = 4.546 Å and c = 11.862 Å (Schiferl and Barrett, Journal of Applied Crystallography, 1969; COD 9009658). The relaxed volume is 2.7% smaller. In the measured cell, the relaxed fractional coordinates put every atom within 0.04 Å of its measured place."], "notes_on_the_results": {"notes": ["Relaxed Bi: space group R-3m, 2 atoms in the primitive cell, 34.42 Å³ per atom, 10.08 g/cm³", "Neighbours: Bi has 6 Bi (3 at 3.08 and 3 at 3.45 Å) [octahedron, uneven bonds, angles 82 to 94°].", "Formation energy: 0.000 eV per atom, from rhombohedral Bi (space group R-3m).", "Magnetism: no moments survive from a start with parallel spins.", "Band gap (PBEsol): none, as the valence and conduction bands overlap, by at least 0.39 eV. The density of states at the Fermi level, averaged over about 0.1 eV, is 0.11 per eV per atom."]}, "run_times": {"this_calculation": ["PBEsol single point (2 atoms, 5×5×5 k-mesh, spin-polarised): 3 s on 4 vCPUs (AMD EPYC).", "PBEsol relaxation, 3 runs (2 atoms): from 4 s (11×11×11 k-mesh, 2 steps) to 18 s (15×15×15 k-mesh, 5 steps) on 4 vCPUs, summing to 29 s.", "PBEsol single point with band energies, 4 runs (2 atoms, 9×9×9 k-mesh): from 3 s (bands at 74 k-points) to 7 s (bands at 1,076 k-points) on 4 vCPUs, summing to 22 s.", "Together these used 3.6 vCPU-minutes."]}}